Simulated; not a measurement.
{"formula": "Bi2S3", "space_group": "C2/m", "property": "a calculation that gave no result", "of": {"calculation": "a search for hops in a learned potential", "settings": {"ion": "Bi", "by": "vacancy"}}, "method": {"name": "a search for hops in a learned potential, for the crystal as relaxed in r²SCAN+rVV10", "program": "UPET 0.3.1, and the DFT code"}, "notes": ["The remaining notes are on the crystal's structure and ground state.", "The ground state's two gaps alone don't show whether spin–orbit coupling has inverted the bands.", "Without spin–orbit coupling, the gap in r²SCAN+rVV10 of a compound of Pb, Bi or Po can be far wider than the real one, as it is in PbTe and Bi₂Te₃.", "With spin–orbit coupling a gap in r²SCAN+rVV10 is usually too narrow, unless the bands are inverted, so it needn't be nearer the real one than the gap without."], "structure": {"cell": {"a": 17.387, "b": 4.026, "c": 11.217, "beta": 95.25}, "sites": [["Bi", "4i", 0.1507, 0, 0.467], ["Bi", "4i", 0.1637, 0, 0.0784], ["Bi", "4i", 0.4804, 0, 0.202], ["S", "2a", 0, 0, 0], ["S", "4i", 0.0321, 0, 0.6459], ["S", "4i", 0.2947, 0, 0.3913], ["S", "4i", 0.3234, 0, 0.0865], ["S", "4i", 0.3633, 0, 0.7447]], "relaxed_in": "r²SCAN+rVV10", "starting_structure": "a calculated one from the Alexandria database"}, "ground_state": {"method": "r²SCAN+rVV10", "program": "dft", "energy_above_hull_meV_per_atom": 32, "magnetic_order": "none"}, "notes_on_the_results": {"notes": ["No barrier is given for Bi by vacancies, since in the learned potential PET-MAD the defect relaxes in ways that differ by 0.76 eV on like sites. So DFT had no sound path to calculate. The search ran in the learned potential PET-MAD, in a supercell of 45 atoms that repeats every 10.6 Å, with the crystal's lattice held. The vacancy and its saddles were then relaxed again in a cell of 315 atoms (20.1 Å), whose energies are given. The potential has no notion of charge. The vacancy is lowest at Bi2 (1 atom of S has moved 1.4 Å). It is as low at Bi3 and 0.42 eV higher at Bi1. Energies are counted from the vacancy's lowest form. The vacancy's lowest hops are one from Bi2 to Bi2, of 4.03 Å along b, with its saddle at 0.47 eV (2.03 in the smaller cell); one from Bi1 to Bi1, of 4.01 Å, at 0.89 eV (1.70 in the smaller cell); one from Bi2 to Bi3, of 4.33 Å, at 0.92 eV (2.20 in the smaller cell); one from Bi2 to Bi3, of 4.12 Å, at 0.95 eV (2.22 in the smaller cell); one from Bi2 to Bi1, of 4.39 Å along c, at 1.15 eV (2.35 in the smaller cell). Of 17 candidate hops, 7 were followed to a saddle. As the potential relaxes them, without DFT, the hops that it followed to a saddle cross the crystal along b at 0.47 eV, which fails a check and may be far off. That figure doesn't count as a value. Every barrier, place, length and energy here, but the perfect crystal's, comes from structures that the learned potential relaxed and DFT didn't. Within one search, any second potential only recalculates the energies, with no atom moved, and its figures aren't given here.", "The remaining notes are on the crystal's structure and ground state.", "The crystal lies 32 meV per atom above another structure of this formula, a measured one (COD 9003474) in space group Pnma."]}, "run_times": {"this_calculation": ["The learned potential PET-MAD, relaxations and nudged elastic bands for a vacancy's hops, then single points of the smaller cell in PET-OMat (44 atoms, at least 7 paths, minima and saddles relaxed again with 314 atoms): 81 min on 16 vCPUs (AMD EPYC)."]}}